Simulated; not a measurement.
{"formula": "MnFeSb", "space_group": "F-43m", "property": "magnetic ground state among collinear orders", "method": {"name": "r²SCAN", "program": "dft", "known_error": "On metals of V to Ni other than oxides and halides in our tests, it told rightly whether a magnet has a net moment or is an antiferromagnet in 82 of 96, made strong magnets' net moments 14% too large on average, and gave moments to 13 of 22 that have no magnetic order. Its competing phases and elements may have used any of our builds. Put on one zero, their energies agreed within 0.13 meV per atom in nine of ten, but about one magnetic run in fifty ended in another state."}, "notes": ["The moments are spins alone, and a site's is that within a sphere whose radius is about 0.4 of its atom's shortest bond.", "The values with spin–orbit coupling rest on a further run, with no atom moved and the spins started along c. All the others leave it out.", "The polarisation is averaged over about 0.1 eV.", "Moments that are too large can reverse the polarisation's sign, as they do in iron.", "r²SCAN puts the magnetic metals Cr, Fe and Co too low in energy beside many of their compounds, so one that has been made can seem unstable, most of all where that element is among its competing phases.", "In our tests r²SCAN made most magnetic metals' net moments too large, a few by over half. A weak moment can be several times too large, and even a large one may not be real.", "r²SCAN's large moments on Mn made several metals' volumes over 5% too large in our tests."], "caution": "Some of these results are doubtful; see the notes after them.", "structure": {"cell": {"a": 6.012}, "sites": [["Mn", "4a", 0, 0, 0], ["Fe", "4c", 0.25, 0.25, 0.25], ["Sb", "4b", 0.5, 0.5, 0.5]], "relaxed_in": "r²SCAN", "starting_structure": "a calculated one from the Open Quantum Materials Database"}, "values": {"magnetic_order": "ferrimagnetic", "kind_of_order_is_decided_in_this_method": true, "net_moment_μB_per_formula_unit": 2.0, "magnetisation_T": 0.43, "site_moments_μB": {"Mn": 3.94, "Fe": -2.06}, "spin_polarisation_at_fermi_level_percent": 95, "with_spin_orbit": {"sizes_of_spin_moments_μB": {"Mn": 3.94, "Fe": 2.06}, "net_spin_moment_μB_per_formula_unit": 2.0}, "without_it_on_the_same_k_points": {"sizes_of_spin_moments_μB": {"Mn": 3.94, "Fe": 2.06}, "net_spin_moment_μB_per_formula_unit": 2.0}, "list_of_orders": [{"order": "the ground state's order (spins opposed in all of the Fe–Mn pairs at 2.61 Å, none of the Mn–Mn pairs at 4.25 Å and none of the Fe–Fe pairs at 4.25 Å)", "energy_meV_per_magnetic_atom": -173}, {"order": "spins opposed in half of the Fe–Mn pairs at 2.61 Å, 2/3 of the Mn–Mn pairs at 4.25 Å and 2/3 of the Fe–Fe pairs at 4.25 Å", "energy_meV_per_magnetic_atom": -107}, {"order": "spins opposed in 1/4 of the Fe–Mn pairs at 2.61 Å, half of the Mn–Mn pairs at 4.25 Å and half of the Fe–Fe pairs at 4.25 Å", "energy_meV_per_magnetic_atom": -100}, {"order": "parallel spins", "energy_meV_per_magnetic_atom": 0}]}, "ground_state": {"method": "r²SCAN", "program": "dft", "energy_above_hull_meV_per_atom": 169}, "notes_on_the_results": {"notes": ["By their coarse meshes of k-points, the list's energies can be several meV off.", "Another structure of this formula, one built by analogy in space group P4/nmm, lies 54 meV per atom below the crystal.", "Spins are opposed in all of the Fe–Mn pairs at 2.60 Å.", "This is the lowest state found from 12 collinear starts. The list's distances and energies, per Mn or Fe atom, are from rougher runs with fewer k-points, on the structure relaxed from parallel spins. With the two compared states relaxed and with the full k-points, this state lies 173 meV per Mn or Fe atom below parallel spins. The list leaves out further states, from −74 up.", "The minority spin has a gap of 0.25 eV, with the Fermi level within 0.05 eV of its lower edge."]}}